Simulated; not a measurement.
{"formula": "ErCrO4(OH)", "space_group": "P2_1/c", "property": "orbital make-up of the electronic states", "method": {"name": "r²SCAN, with Löwdin's projections of the states", "program": "our DFT code", "known_error": "In our tests on 61 crystals, our DFT code and VASP agreed within 0.05 eV on a centre and 1 point on a share nine times in ten, but another choice of orbitals often changes a share by 10 to 60% of itself, and typically moves a centre by 0.1 eV, or by 0.3 for an early metal's d and 0.7 for a metal's p."}, "notes": ["Our DFT code projects the states on free atoms' orbitals, made orthogonal by Löwdin's method, and our own script averages over energy, so counts and shares are approximate.", "A shell's centre is the mean energy of the middle 80% of its filled states, over all its element's atoms, and its marks are the means around their 10% and 90% points. Its count includes its share of the bonds, so a formally empty shell has one too.", "What a shell has below the lowest energy that is counted, as in the 2s bands of N, O and F, is left out, so its count can be short.", "Energies are from the valence-band top, and states are counted down to −12 eV. A shell may have gaps between its marks, so its centre is a mean and needn't be a level. Weight in a distant band can pull a mark far out, and the centre too.", "The shares of the highest filled and the lowest empty state are means over any states that are degenerate with them. Those within 0.3 eV can differ, since a flatter band nearby can outweigh that state.", "The rest of the states lies in shells that aren't named, such as most elements' outer s, or in no orbital, as between the atoms. Most metals' empty p shells aren't projected on, so their neighbours' counts and shares take in part of that weight.", "The d shell of Er is wide enough to take in part of the neighbours' states, so its weight in the filled states can be too high.", "The remaining notes are on the crystal's structure and ground state.", "Er is calculated as trivalent, with its 4f electrons held in the core, so their moment and levels are left out. Its PAW file is pslibrary's, regenerated with an added f projector that was set by agreement with VASP.", "The gap in r²SCAN is usually too narrow, but the 4f levels that are left out, above all Pr's and Tb's, can really lie inside a wide gap, and make the real one narrower still."], "values": {"filled_shells": {"Er 5d": {"electrons_per_atom": 1.1, "centre_eV": -2.97, "lower_mark_eV": -5.1, "upper_mark_eV": -1.1}, "Cr 3d": {"electrons_per_atom": 3.9, "centre_eV": -3.81, "lower_mark_eV": -4.5, "upper_mark_eV": -2.5}, "O 2p": {"electrons_per_atom": 4.7, "centre_eV": -2.25, "lower_mark_eV": -4.5, "upper_mark_eV": -0.4}, "H 1s": {"electrons_per_atom": 0.3, "centre_eV": -5.16, "lower_mark_eV": -5.8, "upper_mark_eV": -3.3}}, "shares_within_0.3_eV_of_the_valence_band_top_percent": {"O 2p": 98, "Er 5d": 1, "Cr 3d": 1, "the rest": 1}, "shares_within_0.3_eV_of_the_conduction_band_bottom_percent": {"Cr 3d": 54, "O 2p": 36, "Er 5d": 5, "the rest": 5}, "shares_of_the_highest_filled_state_percent": {"O 2p": 98, "Er 5d": 1, "the rest": 1}, "shares_of_the_lowest_empty_state_percent": {"Cr 3d": 55, "O 2p": 32, "Er 5d": 8, "H 1s": 1, "the rest": 5}}, "structure": {"cell": {"a": 8.072, "b": 11.291, "c": 11.055, "beta": 132.43}, "sites": [["Er", "4e", 0.2161, 0.0574, 0.3479], ["Er", "4e", 0.2613, 0.5732, 0.1809], ["Cr", "4e", 0.1348, 0.1724, 0.0018], ["Cr", "4e", 0.4034, 0.6905, 0.5392], ["O", "4e", 0.0326, 0.5491, 0.9038], ["O", "4e", 0.0558, 0.587, 0.6542], ["O", "4e", 0.0981, 0.1872, 0.4396], ["O", "4e", 0.1288, 0.1695, 0.1461], ["O", "4e", 0.2138, 0.619, 0.3632], ["O", "4e", 0.295, 0.7458, 0.6098], ["O", "4e", 0.3801, 0.1252, 0.0827], ["O", "4e", 0.3994, 0.0989, 0.8224], ["O", "4e", 0.4806, 0.0058, 0.6257], ["O", "4e", 0.4949, 0.1991, 0.4876], ["H", "4e", 0.0398, 0.1211, 0.6583], ["H", "4e", 0.4567, 0.5782, 0.8105]], "relaxed_in": "r²SCAN", "starting_structure": "a calculated one from the Materials Project"}, "ground_state": {"method": "r²SCAN", "program": "our DFT code", "energy_above_hull_meV_per_atom": 0, "magnetic_order_without_4f_moments": "none"}, "run_times": {"this_property": ["Our DFT code, r²SCAN single point with density of states (64 atoms, 3×3×3 k-mesh, 245-point k-mesh for the density of states): 9.2 min on 16 vCPUs (Intel Xeon)."]}}